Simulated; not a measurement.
{"formula": "Fe7Pt6", "space_group": "R-3m", "property": "magnetic ground state among collinear orders", "method": {"name": "r²SCAN", "program": "dft", "known_error": "On metals of V to Ni other than oxides and halides in our tests, it told rightly whether a magnet has a net moment or is an antiferromagnet in 82 of 96, made strong magnets' net moments 14% too large on average, and gave moments to 13 of 22 that have no magnetic order. Its competing phases and elements may have used any of our builds. Put on one zero, their energies agreed within 0.13 meV per atom in nine of ten, but about one magnetic run in fifty ended in another state."}, "notes": ["The moments are spins alone, and a site's is that within a sphere whose radius is about 0.4 of its atom's shortest bond.", "A label such as Fe1 counts that element's sites, in the structure's order.", "The values with spin–orbit coupling rest on a further run, with no atom moved and the spins started along c. All the others leave it out.", "Moments that are too large can reverse the polarisation's sign, as they do in iron.", "r²SCAN puts the magnetic metals Cr, Fe and Co too low in energy beside many of their compounds, so one that has been made can seem unstable, most of all where that element is among its competing phases.", "In our tests r²SCAN made most magnetic metals' net moments too large, a few by over half. A weak moment can be several times too large, and even a large one may not be real."], "caution": "Some of these results are doubtful; see the notes after them.", "structure": {"cell": {"a": 4.832, "c": 26.088}, "sites": [["Fe", "3a", 0, 0, 0], ["Fe", "18h", 0.1659, 0.8341, 0.7439], ["Pt", "6c", 0, 0, 0.1673], ["Pt", "6c", 0, 0, 0.3458], ["Pt", "6c", 0, 0, 0.4513]], "relaxed_in": "r²SCAN", "starting_structure": "a calculated one from the Open Quantum Materials Database"}, "values": {"magnetic_order": "ferromagnetic", "kind_of_order_is_decided_in_this_method": true, "net_moment_μB_per_formula_unit": 22.2, "magnetisation_T": 1.47, "site_moments_μB": {"Fe1": 2.88, "Fe2": 3.01, "Pt1": 0.32, "Pt2": 0.32, "Pt3": 0.35}, "spin_polarisation_at_fermi_level_percent": -53, "with_spin_orbit": {"sizes_of_spin_moments_μB": {"Fe": {"from": 2.9, "to": 3.01}, "Pt": 0.33}, "net_spin_moment_μB_per_formula_unit": 22.23}, "without_it_on_the_same_k_points": {"sizes_of_spin_moments_μB": {"Fe": {"from": 2.89, "to": 3.02}, "Pt": 0.34}, "net_spin_moment_μB_per_formula_unit": 22.33}, "list_of_orders": [{"order": "parallel spins", "energy_meV_per_magnetic_atom": 0}, {"order": "spins opposed in none of the Fe2–Fe2 pairs at 2.40 Å, none of the Fe1–Fe2 pairs at 2.45 Å and all of the Fe2–Fe2 pairs at 4.67 Å", "energy_meV_per_magnetic_atom": 26}, {"order": "spins opposed in none of the Fe2–Fe2 pairs at 2.40 Å, all of the Fe1–Fe2 pairs at 2.45 Å and none of the Fe2–Fe2 pairs at 4.67 Å", "energy_meV_per_magnetic_atom": 149}]}, "ground_state": {"method": "r²SCAN", "program": "dft", "energy_above_hull_meV_per_atom": 129}, "notes_on_the_results": {"notes": ["By their coarse meshes of k-points, the list's energies can be several meV off.", "The polarisation is averaged over about 0.1 eV, and is negative since it favours the minority spin.", "This is the lowest state found from 14 collinear starts. The list's distances and energies, per Fe, are from rougher runs with fewer k-points, on the structure relaxed from parallel spins. With the two compared states relaxed and with the full k-points, the best other state lies 28 meV per Fe higher. The list leaves out further states, from +151 up."]}}